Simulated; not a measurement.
{"formula": "V2MoCr", "space_group": "F-43m", "property": "Bader charges", "method": {"name": "r²SCAN, with Bader's analysis of the density", "program": "our DFT code", "known_error": "In our tests on over 100 crystals, our DFT code's and VASP's mean charges of an element differed by 0.01 e in the median, and by about 0.3 e at most, in perchlorates, where our DFT code's match a calculation with all the electrons."}, "notes": ["Sites are numbered by element in the order of the structure's list, and are given only where an element's atoms differ by 0.05 e or more.", "A Bader charge is not an oxidation state: in a salt it's usually smaller, and in an alloy it also counts how the atoms share the space.", "Our own script averages the atoms' charges, and gives any maximum of the density on a bond between two like atoms of a non-metal or metalloid to those atoms.", "Electrons between the atoms, as in an electride, count as an atom's unless the density has a maximum there.", "The remaining notes are on the crystal's structure and ground state.", "r²SCAN puts the magnetic metals Cr, Fe and Co too low in energy beside many of their compounds, so one that has been made can seem unstable, most of all where that element is among its competing phases."], "structure": {"cell": {"a": 5.965}, "sites": [["V", "4a", 0, 0, 0], ["V", "4c", 0.25, 0.25, 0.25], ["Mo", "4b", 0.5, 0.5, 0.5], ["Cr", "4d", 0.75, 0.75, 0.75]], "relaxed_in": "r²SCAN", "starting_structure": "a calculated one from the Open Quantum Materials Database"}, "values": {"mean_charges_e": {"V": 0.47, "Mo": -0.74, "Cr": -0.2}, "charges_of_unlike_sites_e": {"V1": 0.5, "V2": 0.44}, "mean_basin_volumes_Å3": {"V": 11.2, "Mo": 17.7, "Cr": 12.9}}, "ground_state": {"method": "r²SCAN", "program": "our DFT code", "energy_above_hull_meV_per_atom": 81, "magnetic_order": "none"}, "notes_on_the_results": {"notes": ["The remaining notes are on the crystal's structure and ground state.", "Another structure of this formula, one built by analogy with a form of V₂WMo, in space group Fm-3m, lies 20 meV per atom below the crystal."]}, "run_times": {"this_property": ["Our DFT code, r²SCAN single point with Bader charges (4 atoms, 16×16×16 k-mesh): 11 s on 4 vCPUs (AMD EPYC)."]}}